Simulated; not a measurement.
{"formula": "Sr2CuF6", "space_group": "Pba2", "property": "electric field gradients and quadrupole couplings", "method": {"name": "r²SCAN+U (U = 3 eV on Cu)", "program": "dft", "known_error": "In our tests on 74 crystals, none a known magnet or with a U, 83 quadrupole couplings lay typically 10% from the measured ones, but small ones can be far off, and in four salts with nearly degenerate d orbitals Fe's Mössbauer splittings were mostly 1.6 to 3 times too large."}, "notes": ["The gradients are for atoms at rest. Vzz is the tensor's principal value of largest size. A coupling is the size of eQVzz/h, for the isotope's tabulated quadrupole moment Q (Stone, IAEA, INDC(NDS)-0833, 2021). A site's number counts its element's sites in the structure's order.", "The gradients are those of the magnetic state, whose order, uneven filling of the orbitals or slight distortion can give a site a gradient or an asymmetry that the structure's symmetry forbids. Where it makes a site's atoms differ, the largest is given. An NQR line leaves out the hyperfine field of that order, which would split it.", "The remaining notes are on the crystal's structure and ground state.", "In our tests on five chlorides and bromides, the gap in r²SCAN with a U was up to 1.5 eV too narrow. We have tested no fluoride, whose gap may be several eV too narrow.", "r²SCAN+U can choose the wrong magnetic order, or give one to a crystal that really has none.", "With a U, an order of the d orbitals can distort a crystal far more than it really does."], "caution": "The crystal's structure or ground state is in some doubt; see the notes after the results.", "values": {"sites": {"Sr1": {"Vzz_1e21_V_per_m2": 1.41, "asymmetry": 0.6, "isotope": "87Sr", "quadrupole_coupling_size_MHz": 10.4, "highest_NQR_line_MHz": 1.69}, "Sr2": {"Vzz_1e21_V_per_m2": -1.74, "asymmetry": 0.67, "isotope": "87Sr", "quadrupole_coupling_size_MHz": 12.9, "highest_NQR_line_MHz": 2.06}, "Sr3": {"Vzz_1e21_V_per_m2": -3.22, "asymmetry": 0.51, "isotope": "87Sr", "quadrupole_coupling_size_MHz": 23.8, "highest_NQR_line_MHz": 3.88}, "Sr4": {"Vzz_1e21_V_per_m2": -3.84, "asymmetry": 0.56, "isotope": "87Sr", "quadrupole_coupling_size_MHz": 28.3, "highest_NQR_line_MHz": 4.59}, "Cu1": {"Vzz_1e21_V_per_m2": -28.6, "asymmetry": 0.2, "Vzz_axis": "along a", "isotope": "63Cu", "quadrupole_coupling_size_MHz": 152, "highest_NQR_line_MHz": 76.5}, "Cu2": {"Vzz_1e21_V_per_m2": -14.6, "asymmetry": 0.04, "Vzz_axis": "at 90° to its shortest bond (to F)", "isotope": "63Cu", "quadrupole_coupling_size_MHz": 77.9, "highest_NQR_line_MHz": 38.9}, "F1": {"Vzz_1e21_V_per_m2": 7.48, "asymmetry": 0.28}, "F2": {"Vzz_1e21_V_per_m2": 7.48, "asymmetry": 0.28}, "F3": {"Vzz_1e21_V_per_m2": 8.18, "asymmetry": 0.33}, "F4": {"Vzz_1e21_V_per_m2": 8.18, "asymmetry": 0.33}, "F5": {"Vzz_1e21_V_per_m2": 0.81, "asymmetry": 0.47}, "F6": {"Vzz_1e21_V_per_m2": -0.79, "asymmetry": 0.67}}}, "structure": {"cell": {"a": 5.657, "b": 5.795, "c": 16.432}, "sites": [["Sr", "2a", 0, 0, 0], ["Sr", "2a", 0, 0, 0.3229], ["Sr", "2b", 0, 0.5, 0.4991], ["Sr", "2b", 0, 0.5, 0.8238], ["Cu", "2a", 0, 0, 0.6615], ["Cu", "2b", 0, 0.5, 0.1615], ["F", "4c", 0.155, 0.187, 0.5818], ["F", "4c", 0.1555, 0.8134, 0.7411], ["F", "4c", 0.1664, 0.3314, 0.2418], ["F", "4c", 0.1668, 0.3318, 0.0811], ["F", "4c", 0.2428, 0.7486, 0.411], ["F", "4c", 0.249, 0.2444, 0.9118]], "relaxed_in": "r²SCAN+U (U = 3 eV on Cu)", "starting_structure": "a calculated one from the Alexandria database"}, "ground_state": {"method": "r²SCAN+U", "program": "dft", "energy_above_hull_meV_per_atom": 36, "magnetic_order": "ferromagnetic", "kind_of_order_is_decided_in_this_method": false}, "notes_on_the_results": {"notes": ["By Löwdin's projections, Cu1's d orbitals hold 9.12 electrons, and dxy + dx²−y² − (dxz + dyz)/2 − dz² is −0.82, with z along the axis of Vzz; Cu2's d orbitals hold 9.17 electrons, and dxy + dx²−y² − (dxz + dyz)/2 − dz² is −0.74, with z along the axis of Vzz. These counts move charge from anions to cations, so they compare only between sites with like neighbours, and to about 0.03 electron. A positive imbalance makes Vzz more positive, but uneven p orbitals, which aren't counted, often outweigh it.", "The remaining notes are on the crystal's structure and ground state.", "The crystal's relaxation began in space group P-4b2 with 36 atoms in the primitive cell, and didn't keep that symmetry.", "Another structure of this formula, a measured one (COD 1534087) in space group Cmce, lies 34 meV per atom below the crystal.", "The magnetic order is undecided, since the lowest states are too close to rank with confidence.", "The electrons with a U may settle in several states, and this is the lowest that a search found in this cell."]}, "run_times": {"this_property": ["r²SCAN+U single point with electric field gradients (36 atoms, 80 k-points, spin-polarised): 3.8 min on 16 vCPUs (Intel Xeon).", "r²SCAN+U single point (36 atoms, 80 k-points, spin-polarised): 84 s on 16 vCPUs (AMD EPYC).", "Together these used 83 vCPU-minutes."]}}